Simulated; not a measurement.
{"formula": "Mn(BF4)2", "space_group": "Pnma", "property": "electric field gradients and quadrupole couplings", "method": {"name": "r²SCAN+U (U = 1.7 eV on Mn)", "program": "dft", "known_error": "In our tests on 74 crystals, none a known magnet or with a U, 83 quadrupole couplings lay typically 10% from the measured ones, but small ones can be far off, and in four salts with nearly degenerate d orbitals Fe's Mössbauer splittings were mostly 1.6 to 3 times too large."}, "notes": ["The gradients are for atoms at rest. Vzz is the tensor's principal value of largest size. A coupling is the size of eQVzz/h, for the isotope's tabulated quadrupole moment Q (Stone, IAEA, INDC(NDS)-0833, 2021). A site's number counts its element's sites in the structure's order.", "The gradients are those of the magnetic state, whose order, uneven filling of the orbitals or slight distortion can give a site a gradient or an asymmetry that the structure's symmetry forbids. Where it makes a site's atoms differ, the largest is given. An NQR line leaves out the hyperfine field of that order, which would split it.", "The remaining notes are on the crystal's structure and ground state.", "In our tests on five chlorides and bromides, the gap in r²SCAN with a U was up to 1.5 eV too narrow. We have tested no fluoride, whose gap may be several eV too narrow.", "r²SCAN+U can choose the wrong magnetic order, or give one to a crystal that really has none."], "caution": "Some of these results are doubtful; see the notes after them.", "structure": {"cell": {"a": 8.531, "b": 5.458, "c": 10.835}, "sites": [["Mn", "4c", 0.2464, 0.25, 0.1078], ["B", "4c", 0.1495, 0.25, 0.4097], ["B", "4c", 0.5002, 0.25, 0.6563], ["F", "4c", 0.0648, 0.25, 0.9634], ["F", "4c", 0.1118, 0.25, 0.7542], ["F", "4c", 0.2616, 0.25, 0.3154], ["F", "4c", 0.4977, 0.25, 0.1407], ["F", "8d", 0.0971, 0.5409, 0.1672], ["F", "8d", 0.1682, 0.0398, 0.4824]], "relaxed_in": "r²SCAN+U (U = 1.7 eV on Mn)", "starting_structure": "a measured one from the Crystallography Open Database"}, "values": {"sites": {"Mn": {"Vzz_1e21_V_per_m2": -0.82, "asymmetry": 0.85, "isotope": "55Mn", "quadrupole_coupling_size_MHz": 6.56, "highest_NQR_line_MHz": 1.78}, "B1": {"Vzz_1e21_V_per_m2": -0.115, "asymmetry": 0.48, "Vzz_axis": "towards a neighbouring F", "isotope": "11B", "quadrupole_coupling_size_MHz": 0.113, "highest_NQR_line_MHz": 0.058}, "B2": {"Vzz_1e21_V_per_m2": -0.62, "asymmetry": 0.14, "Vzz_axis": "towards a neighbouring F", "isotope": "11B", "quadrupole_coupling_size_MHz": 0.605, "highest_NQR_line_MHz": 0.303}, "F1": {"Vzz_1e21_V_per_m2": 16.7, "asymmetry": 0.05}, "F2": {"Vzz_1e21_V_per_m2": 14.8, "asymmetry": 0.02}, "F3": {"Vzz_1e21_V_per_m2": 15.9, "asymmetry": 0.2}, "F4": {"Vzz_1e21_V_per_m2": 17.0, "asymmetry": 0.09}, "F5": {"Vzz_1e21_V_per_m2": 17.0, "asymmetry": 0.03}, "F6": {"Vzz_1e21_V_per_m2": 17.2, "asymmetry": 0.05}}}, "ground_state": {"method": "r²SCAN+U", "program": "dft", "energy_above_hull_meV_per_atom": 0, "magnetic_order": "antiferromagnetic", "kind_of_order_is_decided_in_this_method": false}, "notes_on_the_results": {"notes": ["By Löwdin's projections, B1's p orbital along the axis of Vzz holds 0.51 electrons, and the two across it 0.50 each on average; B2's p orbital along the axis of Vzz holds 0.51 electrons, and the two across it 0.50 each on average. These counts move charge from anions to cations, so they compare only between sites with like neighbours, and to about 0.03 electron. In our tests an imbalance of under 0.2 electron followed the gradient poorly.", "Where the asymmetry is near 1, Vzz's sign and axis say little.", "The remaining notes are on the crystal's structure and ground state.", "The magnetic order is undecided, since the lowest states are too close to rank with confidence.", "The gap depends on the order: in r²SCAN+U and on the same k-points, another state, with a net moment of 2.5 μB per formula unit, has a gap that is 0.05 eV narrower."]}, "run_times": {"this_property": ["r²SCAN+U single point with electric field gradients (44 atoms, 90 k-points, spin-polarised): 71 s on 16 vCPUs (AMD EPYC).", "r²SCAN+U single point (44 atoms, 90 k-points, spin-polarised): 76 s on 16 vCPUs (AMD EPYC).", "Together these used 39 vCPU-minutes."]}}